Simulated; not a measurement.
{"property": "how strain changes a hop's barrier", "host": "rock-salt MgO", "formula": "MgO", "defect": "an interstitial Sn", "symbol": "Sn_i", "method": "Plane-wave PAW DFT, in a supercell of 160 sites with one k-point away from Γ, Gaussian smearing of 0.01 eV and no symmetry, at 0 K and without vibrations, dispersion or spin–orbit coupling. The starts are the lowest form and the highest saddle of the lowest path for long-range travel that a search with elastic bands had found in r²SCAN, without strain and with an older build. r²SCAN relaxed the atoms to 0.005 eV/Å without strain, and to 0.01 at each strain of the series. The saddle, to twice those forces, came from a minimum-mode search that tested its curvature and order once but not its ends, and was mostly followed by relaxations across that mode and our own Newton steps along it. HSE06 and PBEsol each moved the atoms again, without strain. Each method has its own lattice and elastic constants, and its cutoff's middle is 570 eV in r²SCAN, 510 eV in HSE06 and 510 eV in PBEsol. Each relaxed cell was searched for lower electronic states. A strained one starts from the unstrained structure and magnetic order, so another form may come lower under strain. Dipoles come from the stress less the perfect supercell's, averaged over the defect's own symmetry. Charged formation energies have Kumagai and Oba's correction, with r²SCAN's static permittivity and its slope in the strain. Their dipoles take the band edge's own slope, in place of the program's estimated offset. A barrier is a plain difference of energies.", "known_error": "This kind missed its check against measurements. The main methods missed five measured migration volumes, all small, by 93% of their mean size on average. Only one was in a host with a gap, germanium, where r²SCAN has the right sign but over twice the size. No saddle's anisotropy was checked. A migration volume can depend on the supercell's size, mostly in oxides and Ge. In r²SCAN a larger supercell changed 13 of 77 migration volumes by over 10% and 0.5 Å³, with a median of 19% among those. Ten of them were among the 32 in oxides, and two among the five in Ge.", "definitions": "Strain and stress are positive in tension. The conventional cell's a lies along x and its b in the plane of x and y, and tensors are listed as xx, yy, zz, yz, xz and xy. The elastic dipole is minus the formation energy's slope in the strain, with the atoms' chemical potentials fixed. The relaxation volume is that energy's slope in the pressure, where 1 Å³ is 6.24 meV/GPa. It's the crystal's change of volume at a fixed number of sites. An atom's listed neighbours are only its nearest, and may leave out bonds that are over about a tenth longer. A charged defect's values depend on where its electrons go, and have the Fermi level tied to the valence band's top unless they name the conduction band. Where a strain splits either edge, dipoles and slopes take its mean. The barrier is the saddle's energy over the lowest form's, which needn't lie beside it, and leaves out the defect's formation. The migration dipole is the saddle's less the mean over the lowest form's orientations, and a positive migration volume means that pressure raises the barrier. Under biaxial strain the crystal is a film on the named plane with a free face, and under uniaxial stress a bar along the named direction with free sides, both by linear elasticity. Slopes are for the printed orientation under each equivalent plane or direction. The series takes at each sign the one that lowers the energy most, as if the defect could turn, and does so for the form and the saddle separately, so it gives the easiest copy of this hop, which needn't be enough for long-range travel. The barrier's slopes hold only while a strain splits the lowest form's orientations by less than kT.", "notes": ["This charge needn't be the stable one at a given Fermi level."], "host_crystal": {"space_group": "Fm-3m", "a_b_c_Å": {"r²SCAN": [4.204, 4.204, 4.204], "HSE06": [4.202, 4.202, 4.202], "PBEsol": [4.215, 4.215, 4.215]}, "volume_per_atom_Å3": {"r²SCAN": 9.29, "HSE06": 9.27, "PBEsol": 9.36}, "bulk_modulus_GPa": {"r²SCAN": 167, "HSE06": 167, "PBEsol": 157}, "elastic_constants_in_r²SCAN_GPa": {"C11": 310, "C12": 95, "C44": 157}, "band_gap_eV": {"r²SCAN": 5.69, "HSE06": 6.55, "PBEsol": 4.62}, "gap_under_pressure_meV_per_GPa": {"r²SCAN": 61.2, "HSE06": 64.5, "PBEsol": 61.0}}, "lowest_form": {"charge": 2, "net_spin_μB": 0, "structure_in_r²SCAN": {"point_group_within_0.1_Å": "3m", "in_words": "One Sn has 3 O at 2.02 Å, 1 Mg at 2.31 Å and 3 Mg at 2.73 Å, and lies 0.62 Å from a site of Mg, which in the perfect crystal has 6 neighbours at a mean 2.10 Å. One Mg lies between the sites, with 4 O at 1.89 to 1.92 Å, 3 Mg at 2.28 Å and 1 Sn at 2.31 Å. The host's other largest moves are Mg by 0.41 Å, Mg by 0.41 Å and Mg by 0.41 Å.", "nearest_atoms_Å": ["Mg 0.67 0.67 0.67", "Sn -0.67 -0.67 -0.67", "O -0.25 2.03 -0.26", "O -0.26 -0.26 2.03", "O 2.03 -0.26 -0.25", "O 1.77 1.78 1.77", "O -2.65 -0.38 -0.39", "O -0.38 -0.38 -2.64", "O -0.38 -2.65 -0.38", "Mg 2.05 -0.50 2.05", "Mg 2.05 2.06 -0.50", "Mg -0.50 2.05 2.05", "Mg -2.58 -0.30 -2.58", "Mg -2.58 -2.58 -0.30", "Mg -0.30 -2.58 -2.58"]}, "Bader_charges_and_volumes_in_r²SCAN": "Sn +1.20 e and 15.1 Å³; Mg +1.66 e and 4.0 Å³; the perfect host's Mg +1.74 e and 4.4 Å³; the perfect host's O -1.74 e and 14.1 Å³", "elastic_dipole_eV": {"r²SCAN": [40.6, 40.6, 40.6, 2.8, 2.8, 2.8], "HSE06": [40.2, 40.2, 40.2, 2.9, 2.9, 2.9], "PBEsol": [38.8, 38.8, 38.8, 2.3, 2.3, 2.3]}, "relaxation_volume_Å3": {"r²SCAN": 39.1, "HSE06": 38.6, "PBEsol": 39.5}, "relaxation_volume_with_the_Fermi_level_at_the_conduction_band_Å3": {"r²SCAN": 58.7, "HSE06": 59.3, "PBEsol": 59.0}}, "saddle": {"charge": 2, "net_spin_μB": 0, "structure_in_r²SCAN": {"point_group_within_0.1_Å": "mm2", "in_words": "One Sn lies between the sites, with 4 O at 2.05 to 2.07 Å and 4 Mg at 2.41 to 2.54 Å. One O has 2 Mg at 1.92 Å, 1 Sn at 2.05 Å, 1 Mg at 2.15 Å and 1 Mg at 2.30 Å, and lies 0.54 Å from a site of O, which in the perfect crystal has 6 neighbours at a mean 2.10 Å. The host's other largest moves are Mg by 0.81 Å, Mg by 0.81 Å, O by 0.54 Å and Mg by 0.45 Å.", "nearest_atoms_Å": ["O -0.70 0.71 -0.22", "Sn 0.70 -0.71 0.22", "Mg -2.59 0.40 -0.37", "Mg -0.40 2.60 -0.37", "O 2.12 -2.13 -0.22", "O -0.32 -1.74 1.70", "O 1.72 0.32 1.70", "Mg -0.63 0.63 1.92", "Mg -0.37 0.38 -2.47", "Mg -0.84 -2.26 -0.78", "Mg 2.24 0.85 -0.78", "Mg 2.03 -2.05 1.93"]}, "Bader_charges_and_volumes_in_r²SCAN": "Sn +1.13 e and 15.2 Å³; O -1.59 e and 12.7 Å³", "elastic_dipole_eV": {"r²SCAN": [52.0, 52.0, 33.5, 0.0, 0.0, -6.4], "HSE06": [51.3, 51.3, 33.6, 0.0, 0.0, -6.3], "PBEsol": [49.1, 49.1, 33.2, 0.0, 0.0, -5.3]}, "relaxation_volume_Å3": {"r²SCAN": 44.1, "HSE06": 43.6, "PBEsol": 44.6}, "relaxation_volume_with_the_Fermi_level_at_the_conduction_band_Å3": {"r²SCAN": 63.7, "HSE06": 64.3, "PBEsol": 64.1}}, "hop": {"largest_moves_between_its_ends": "Sn by (1.4, 1.4, 0.0) Å, Mg by (0.8, 0.8, -1.0) Å and Mg by (0.8, 0.8, 1.0) Å", "barrier_eV": {"r²SCAN": 1.75, "HSE06": 1.76, "PBEsol": 1.61}, "migration_dipole_eV": {"r²SCAN": [11.3, 11.3, -7.1, 0.0, 0.0, -6.4], "HSE06": [11.1, 11.1, -6.6, 0.0, 0.0, -6.3], "PBEsol": [10.3, 10.3, -5.6, 0.0, 0.0, -5.3]}, "migration_volume_Å3": {"r²SCAN": 5.0, "HSE06": 5.0, "PBEsol": 5.1}, "slopes_of_the_barrier": {"meV_per_%_of_biaxial_strain": {"(0 0 1)": {"r²SCAN": -270, "HSE06": -264, "PBEsol": -241}, "(0 1 0), (1 0 0)": {"r²SCAN": 27, "HSE06": 26, "PBEsol": 17}}, "meV_per_%_of_strain_under_uniaxial_stress": {"[1 1 0]": {"r²SCAN": -62, "HSE06": -60, "PBEsol": -57}, "[1 -1 0]": {"r²SCAN": -195, "HSE06": -192, "PBEsol": -169}, "[1 0 -1], [0 1 1], [1 0 1], [0 1 -1]": {"r²SCAN": 13, "HSE06": 12, "PBEsol": 8}}}, "classical_rates_with_an_assumed_prefactor_of_1e13_per_s": {"at_400_°C": {"log10_of_hops_per_s": {"r²SCAN": -0.1, "HSE06": -0.2, "PBEsol": 0.9}, "factor_at_1_GPa_of_pressure": {"r²SCAN": 0.58, "HSE06": 0.58, "PBEsol": 0.58}, "range_of_the_methods_in_decades": 1.1}}}, "agreement_of_the_methods": "Each of the defect's volumes and slopes has 3 methods. Of the 10 that aren't close to zero, they agree on every sign, and their range is a median 5% of the largest size.", "series_in_r²SCAN": {"hydrostatic_pressure": {"volume_change_%": [-1.5, 0.0, 1.5], "pressure_GPa": [2.58, 0.0, -2.42], "lowest_form": {"mean_distance_from_Sn_to_its_3_nearest_O_Å": [2.014, 2.021, 2.026]}, "saddle": {"mean_distance_from_Sn_to_its_4_nearest_O_Å": [2.056, 2.062, 2.069]}, "barrier_eV": [1.824, 1.746, 1.669]}, "biaxial_strain_on_(0 0 1)_unless_another_is_named": {"strain_%": [-2.0, -1.0, 0.0, 1.0, 2.0], "stress_GPa": [-7.88, -3.7, 0.0, 3.26, 6.12], "volume_change_per_unit_strain": 1.39, "lowest_form": {"mean_distance_from_Sn_to_its_3_nearest_O_Å": [2.011, 2.015, 2.021, 2.027, 2.034]}, "saddle": {"plane": ["(0 1 0)", "(0 1 0)", null, "(0 0 1)", "(0 0 1)"], "mean_distance_from_Sn_to_its_4_nearest_O_Å": [2.065, 2.062, 2.062, 2.076, 2.092]}, "barrier_eV": [1.537, 1.677, 1.746, 1.475, 1.202]}, "uniaxial_stress_along_[1 1 0]_unless_another_is_named": {"strain_%": [-1.0, 0.0, 1.0], "stress_GPa": [-3.4, 0.0, 3.19], "volume_change_per_unit_strain": 0.66, "lowest_form": {"direction": ["[1 -1 0]", null, "[1 1 0]"], "mean_distance_from_Sn_to_its_3_nearest_O_Å": [2.015, 2.021, 2.02]}, "saddle": {"direction": ["[1 0 -1]", null, "[1 -1 0]"], "mean_distance_from_Sn_to_its_4_nearest_O_Å": [2.061, 2.062, 2.07]}, "barrier_eV": [1.755, 1.746, 1.582]}}, "run_times": ["r²SCAN relaxation and search for lower states of the perfect supercell, in the DFT code (160 atoms): 104 s on 8 vCPUs (AMD EPYC).", "r²SCAN relaxation and search for lower states, in the DFT code (161 atoms): 132 s on 8 vCPUs (Intel Xeon).", "r²SCAN relaxations and searches for lower states under strain of the perfect supercell, in the DFT code, 6 runs (160 atoms): 143 to 324 s each on 8 vCPUs (AMD EPYC).", "r²SCAN relaxations and searches for lower states under strain, in the DFT code (161 atoms): 1,570 s on 8 vCPUs (AMD EPYC 9755).", "r²SCAN saddle search and search for lower states, in the DFT code (161 atoms): 832 s on 8 vCPUs (AMD EPYC 9755).", "r²SCAN saddle searches and searches for lower states under strain, in the DFT code (161 atoms): 1,409 s on 8 vCPUs (Intel Xeon).", "HSE06 relaxation and search for lower states of the perfect supercell, in the DFT code (160 atoms): 27 s on one H100.", "HSE06 relaxation and search for lower states, in the DFT code (161 atoms): 25 s on one H100.", "HSE06 saddle search and search for lower states, in the DFT code (161 atoms): 38 s on one H100.", "PBEsol relaxation and search for lower states of the perfect supercell, in the DFT code (160 atoms): 60 s on 8 vCPUs (AMD EPYC).", "PBEsol relaxation and search for lower states, in the DFT code (161 atoms): 116 s on 8 vCPUs (Intel Xeon).", "PBEsol saddle search and search for lower states, in the DFT code (161 atoms): 96 s on 8 vCPUs (Intel Xeon)."]}